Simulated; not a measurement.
{"series": "Crystals in Pm-3m with 1 Au and 1 X in the primitive cell (further candidates)", "what_changes": "the element X, and at times its site or the structure's type", "about": "These values are gathered from the members' own records, and the series may have further members that aren't given here. A pair of members is compared in the methods that have both. The methods disagree on it if two put it in opposite orders, each by more than any stated margin, and it's otherwise too close to tell if one is within that margin. Signs are counted likewise. A percentage is null where the mean size is within the margin. Agreement between methods doesn't show that they're right.", "quantities": [{"quantity": "the mean ρλ at 295 K, in 1e-16 Ω m²", "methods_and_checks": ["Plane-wave PAW DFT, on perfect crystals, each at its functional's own 0 K lattice."], "members": [{"member": "MgAu (space group Pm-3m)", "r²SCAN": 8.79, "PBEsol": 8.69, "RPBE": 9.1, "r²SCAN with spin–orbit coupling": 8.97, "LAK": 8.78, "TASK": 8.78, "HSE06": 8.83}, {"member": "AuZn (space group Pm-3m)", "note": "In r²SCAN and r²SCAN with spin–orbit coupling the program warned that its phonons hadn't converged with their meshes. Its lattice has imaginary harmonic phonons at 295 K in PBEsol, RPBE and r²SCAN with spin–orbit coupling, of up to 1.6i meV. Whether the real crystal keeps this structure wasn't calculated.", "r²SCAN": 8.29, "PBEsol": 8.16, "RPBE": 8.49, "r²SCAN with spin–orbit coupling": 8.39, "LAK": 8.3, "TASK": 8.33, "HSE06": 8.32}, {"member": "AuCd (space group Pm-3m)", "note": "Its lattice has imaginary harmonic phonons at 295 K in r²SCAN, PBEsol, RPBE and r²SCAN with spin–orbit coupling, of up to 3.2i meV. Whether the real crystal keeps this structure wasn't calculated.", "r²SCAN": 9.3, "PBEsol": 9.14, "RPBE": 9.56, "r²SCAN with spin–orbit coupling": 9.4, "LAK": 9.34, "TASK": 9.32, "HSE06": 9.32}], "agreement": {"margin": 0.05, "all methods": {"on_each_member's_sign": {"agree": 3, "disagree": 0}, "on_each_pair's_order": {"agree": 3, "disagree": 0}}, "PBEsol against r²SCAN": {"on_each_member's_sign": {"agree": 3, "disagree": 0}, "on_each_pair's_order": {"agree": 3, "disagree": 0}, "mean_difference": -0.13, "mean_absolute_difference_as_percent_of_the_mean_size": 1.5, "mean_absolute_difference_in_changes_between_members_as_percent_of_their_mean_size": 5.9}, "RPBE against r²SCAN": {"on_each_member's_sign": {"agree": 3, "disagree": 0}, "on_each_pair's_order": {"agree": 3, "disagree": 0}, "mean_difference": 0.257, "mean_absolute_difference_as_percent_of_the_mean_size": 2.9, "mean_absolute_difference_in_changes_between_members_as_percent_of_their_mean_size": 10.9}, "r²SCAN with spin–orbit coupling against r²SCAN": {"on_each_member's_sign": {"agree": 3, "disagree": 0}, "on_each_pair's_order": {"agree": 3, "disagree": 0}, "mean_difference": 0.127, "mean_absolute_difference_as_percent_of_the_mean_size": 1.4, "mean_absolute_difference_in_changes_between_members_as_percent_of_their_mean_size": 7.9}, "LAK against r²SCAN": {"on_each_member's_sign": {"agree": 3, "disagree": 0}, "on_each_pair's_order": {"agree": 3, "disagree": 0}, "mean_difference": 0.0133, "mean_absolute_difference_as_percent_of_the_mean_size": 0.2, "mean_absolute_difference_in_changes_between_members_as_percent_of_their_mean_size": 5.0}, "TASK against r²SCAN": {"on_each_member's_sign": {"agree": 3, "disagree": 0}, "on_each_pair's_order": {"agree": 3, "disagree": 0}, "mean_difference": 0.0167, "mean_absolute_difference_as_percent_of_the_mean_size": 0.3, "mean_absolute_difference_in_changes_between_members_as_percent_of_their_mean_size": 5.0}, "HSE06 against r²SCAN": {"on_each_member's_sign": {"agree": 3, "disagree": 0}, "on_each_pair's_order": {"agree": 3, "disagree": 0}, "mean_difference": 0.03, "mean_absolute_difference_as_percent_of_the_mean_size": 0.3, "mean_absolute_difference_in_changes_between_members_as_percent_of_their_mean_size": 2.0}}}, {"quantity": "the bulk's mean phonon-limited resistivity at 295 K, in µΩ cm", "methods_and_checks": ["Plane-wave PAW DFT, on perfect crystals, each at its functional's own 0 K lattice. The linearised Boltzmann equation was solved with harmonic phonons and their couplings from density-functional perturbation theory. It leaves out thermal expansion, anharmonicity, defects, and scattering by other electrons or by spins. A mean resistivity is that of the mean conductivity. A mean free path is the Fermi surface's ρλ over the resistivity, unless it's weighted by the current. This method missed its lab check. At room temperature the main method differed from the measured phonon-limited resistivities of 10 compounds by a factor of 1.6 on average (7 too low). Studies of one compound can differ by 70%. It differed from 16 less certain values, most of which include defects' resistance, by a factor of 1.9 on average (15 too low)."], "members": [{"member": "MgAu (space group Pm-3m)", "r²SCAN": 5.73, "PBEsol": 5.58, "RPBE": 6.1, "r²SCAN with spin–orbit coupling": 7.04}, {"member": "AuZn (space group Pm-3m)", "note": "In r²SCAN and r²SCAN with spin–orbit coupling the program warned that its phonons hadn't converged with their meshes. Its lattice has imaginary harmonic phonons at 295 K in PBEsol, RPBE and r²SCAN with spin–orbit coupling, of up to 1.6i meV. Whether the real crystal keeps this structure wasn't calculated.", "r²SCAN": 10.5}, {"member": "AuCd (space group Pm-3m)", "note": "Its lattice has imaginary harmonic phonons at 295 K in r²SCAN, PBEsol, RPBE and r²SCAN with spin–orbit coupling, of up to 3.2i meV. Whether the real crystal keeps this structure wasn't calculated."}]}, {"quantity": "the mean resistivity of a 10 nm square line with diffuse walls at 295 K, in µΩ cm", "methods_and_checks": ["Plane-wave PAW DFT, on perfect crystals, each at its functional's own 0 K lattice. Each film or square line is a flawless single crystal at 295 K, with the bulk's bands, and with walls that are assumed to scatter every electron diffusely. Grain boundaries, liners, surface states and confinement are left out, so the narrowest widths only show that model's limit. It's solved in the relaxation-time approximation, in which each state takes the transport time of the nearest patch of the Fermi surface in the bulk's full Boltzmann solution for scattering by phonons. A mean is over 192 evenly spread orientations, as for long grains in series. This model passed its lab check on elemental metals' films. With diffuse faces the main method differed from 16 measured rises in resistivity of thin single-crystal films, of 6 elemental metals and nearly all from one laboratory, by 39% on average (12 too low), where our limit for passing is 50%, and gave about half of the one magnet's. It differed from 12 less certain values by a factor of 1.5 on average. An earlier study of this model missed a stricter limit on more films. Lines are unchecked. No compound has a firm check."], "members": [{"member": "MgAu (space group Pm-3m)", "r²SCAN": 14.5, "PBEsol": 14.3, "RPBE": 15.1, "r²SCAN with spin–orbit coupling": 16.0}, {"member": "AuZn (space group Pm-3m)", "note": "In r²SCAN and r²SCAN with spin–orbit coupling the program warned that its phonons hadn't converged with their meshes. Its lattice has imaginary harmonic phonons at 295 K in PBEsol, RPBE and r²SCAN with spin–orbit coupling, of up to 1.6i meV. Whether the real crystal keeps this structure wasn't calculated.", "r²SCAN": 18.7}]}]}